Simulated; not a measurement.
{"formula": "Ba(OH)Br", "space_group": "Pnma", "property": "dielectric response", "method": {"name": "r²SCAN perturbation theory, at 0 K", "program": "dft"}, "notes": ["Harmonic stretches of bonds to H lie several per cent above the real ones.", "Any group that turns in the real crystal, and would add to the static permittivity, is held here in one orientation.", "The indices and the reflectance, at normal incidence, hold well below the gap and above the vibrations, and the polarisability is by Clausius and Mossotti's relation. A single permittivity is a mean over directions, and the single index and the reflectance follow from the mean electronic permittivity. The principal indices are listed lowest first, and the birefringence is their spread.", "Tensors have x along a and y in the plane of a and b, and a Born tensor is that of the atom at its site's listed position, with a row for each direction of the field.", "The listed frequencies are harmonic, at Γ and transverse, with each degenerate set given once. Stability away from Γ wasn't calculated.", "The remaining notes are on the crystal's structure and ground state.", "The gap in r²SCAN is typically 20 to 30% too narrow, by our tests."], "structure": {"cell": {"a": 7.606, "b": 4.391, "c": 10.523}, "sites": [["Ba", "4c", 0.1966, 0.25, 0.0919], ["O", "4c", 0.3612, 0.25, 0.4624], ["H", "4c", 0.2645, 0.25, 0.4032], ["Br", "4c", 0.4654, 0.25, 0.8227]], "relaxed_in": "r²SCAN", "starting_structure": "a calculated one from the Materials Project"}, "values": {"static_permittivity": 9.33, "electronic_permittivity": 3.07, "ionic_permittivity": 6.26, "refractive_index": 1.75, "principal_refractive_indices": [1.727, 1.743, 1.782], "birefringence": 0.056, "reflectance_below_the_gap": 0.075, "electronic_polarisability_Å3_per_formula_unit": 8.55, "static_permittivity_tensor": [[7.27, 0, 0], [0, 12.3, 0], [0, 0, 8.43]], "electronic_permittivity_tensor": [[3.04, 0, 0], [0, 3.18, 0], [0, 0, 2.98]], "born_charges_e": [{"site": "Ba", "mean": 2.6, "tensor": [[2.57, 0, 0.06], [0, 2.85, 0], [0.06, 0, 2.38]]}, {"site": "O", "mean": -1.67, "tensor": [[-1.61, 0, 0.27], [0, -2.0, 0], [0.31, 0, -1.4]]}, {"site": "H", "mean": 0.33, "tensor": [[0.25, 0, -0.03], [0, 0.49, 0], [-0.06, 0, 0.24]]}, {"site": "Br", "mean": -1.26, "tensor": [[-1.21, 0, -0.09], [0, -1.34, 0], [-0.1, 0, -1.22]]}], "infrared_active_frequencies_cm-1": [40, 62, 71, 74, 85, 90, 99, 237, 249, 254, 289, 304, 444, 534, 537, 3787, 3788], "permittivity_that_each_adds": [0.32, 0.03, 2.2, 0.15, 1.07, 0.89, 0.04, 0.23, 0.16, 0.51, 0.11, 0.14, 0.32, 0.05, 0.04, 0.0, 0.0], "other_optical_frequencies_cm-1": [35, 44, 52, 60, 63, 68, 71, 78, 83, 85, 90, 98, 117, 125, 227, 230, 254, 266, 267, 268, 270, 449, 457, 461, 539, 566, 3786, 3787], "highest_polar_longitudinal_frequency_cm-1": 3789}, "ground_state": {"method": "r²SCAN", "program": "dft", "energy_above_hull_meV_per_atom": 0, "magnetic_order": "none"}, "notes_on_the_results": {"notes": ["Of the 6.26 that the ions add to the mean permittivity, 2.20 comes from the vibration at 71 cm⁻¹ (kinetic energy 65% Br and 32% Ba), 1.07 from that at 85 cm⁻¹ (60% Br and 39% Ba) and 0.89 from that at 90 cm⁻¹ (66% Br and 33% Ba). The lowest vibration that adds 0.1 or more is at 40 cm⁻¹ (71% Ba and 19% Br), and adds 0.32. The polar vibrations' mean frequency, weighted by what each adds and taken over inverse squares, is 81 cm⁻¹.", "The lowest optical vibration's kinetic energy is 90% Ba, and the highest one's 94% H.", "The structure's symmetry forbids piezoelectricity."], "on_the_method": {"known_error": "In our tests against measurements, in r²SCAN, electronic permittivities of main-group and closed-shell compounds were typically 4% too high (65 crystals), and static ones under 20 were 4% off (85, mostly measured at room temperature), but no tested crystal was molecular or hydrogen-bonded."}}, "run_times": {"this_property": ["r²SCAN DFPT Γ-point phonons, permittivity and Born charges with their ground state (16 atoms, 36 k-points, further k-points of its own for the field's response): 35 s on 16 vCPUs (AMD EPYC)."]}}